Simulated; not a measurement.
{"material": "HfO2 with La on 6.25% of the cation sites and Nb on 6.25% of the cation sites, as a (001) film at +2% biaxial strain", "series": ["Fluorite oxides with 2 La on cation sites and 2 Nb on cation sites, in a cell of 32 formula units, as a (001) film at +2% strain: the host changes", "HfO2 with 2 X on cation sites and 2 Nb on cation sites, in a cell of 32 formula units, as a (001) film at +2% strain: the element X changes", "HfO2 with 2 La on cation sites and 2 Nb on cation sites, in a cell of 32 formula units, as a (001) film: the strain changes"], "method": "Plane-wave PAW DFT in our DFT code, with static nuclei, in a neutral periodic cell of 32 formula units, Hf28La2Nb2O64. Structures were searched with the learned potential PET-MAD, which also proposed the steps, and relaxed on r²SCAN+rVV10's forces at the k-point (¼, ¼, ¼). Values in r²SCAN, PBEsol and LDA are each relaxed again in that functional, on its own lattice, and HSE06's are single points on the r²SCAN+rVV10 structures. Energies, gaps and charges are taken on four k-points that include Γ, after a search for lower electronic states, which also tries spin in the main method, and in the others if the gap is narrow. A gap is between the last filled and the first empty level there, a defect's included. The smooth cutoff is centred at 570 eV, or 510 eV in HSE06. The film is a bulk cell with no surfaces, whose plane is held at this strain from the same composition's stress-free polar phase (positive is tensile). It can stretch and shear out of that plane. The polar phase's long axis is a, its polar and spacer layers alternate along b, and its polar axis is c. Space groups are those of the pure oxides. Each phase was tested for a plateau by relaxing its atoms further, towards 0.001 eV/Å, and then its cell if they moved, and any fall of over 0.5 meV per formula unit was kept. The cations are in one fixed quasi-random arrangement. Coordinations are Hoppe's effective ones, with their weighted bond lengths. The search for the tetragonal phase leans against forms in which Hf and Zr lose their eighth bond, and of two searches for a sevenfold phase, one that keeps it whole is preferred to one that half collapses. Each rival phase is clamped to the same plane, in the lowest of the orientations that fit it best. The polar phase has the film's named orientation, and is listed again in its own lowest one, which is the fair match for its rivals. Lattices are in the first one's axes. The orientations that are tried follow the pure phase's shape and symmetry, so with dopants or vacancies an untried one can lie lower. The other methods keep the main one's orientations, which needn't be their lowest, as the functionals differ in how far they favour a denser one. A phase that wasn't found may last in an orientation that fits less well. Two cells' levels are lined up by the mean electrostatic potential at their O atoms. There is no vibrational, surface or interface energy.", "known_errors": ["The checks against measurements give mean differences, for r²SCAN+rVV10 unless another method is named. Our marks were set beforehand. A value's is in brackets, and changes between compositions or stresses have to be within 50% of their size, with 80% going the right way.", "The polar phase's lattice constants, against measured ones of HfO2 with Ce, Y or Zr and of ZrO2: 0.6% off on 16 values (mark 1%). This met our marks.", "The HSE06 gap, against a film of Hf0.5Zr0.5O2: 6% too high on 1 value (mark 10%). This met our marks.", "The tetragonal phase's energy over the monoclinic's at 0 K, against the heats of that change in hot HfO2 and ZrO2: 28% too high on 2 values (mark 30%); the change is 98% off. This missed our marks.", "Whether the dopants with which one lab found a high remanent polarisation (Y, La, Sr, Ba, Nd, Sm and Er) favour polar over monoclinic HfO2, at 6.25%, more than those with a low one (Al, Ga, In, Mg, Co and Ni): 42 of 42 pairs go the right way. This met our marks. The order within either group wasn't tested.", "Which way HfO2's phases move with more Y, Sr, Ba, Mg or Ce, against experiment: 5 of 6 go the right way. This met our marks. The wrong one is Mg's.", "Other dopants weren't checked, nor the effects of vacancies or strain.", "VASP's r²SCAN+rVV10 differs by 6% on 23 energies (of 36 meV per formula unit on average).", "In undoped crystals, on 33 energies (of 47 meV per formula unit on average), the differences from the RPA are 6% for r²SCAN+rVV10, 33% for r²SCAN, 13% for PBEsol, 35% for LDA and 50% for HSE06.", "A doped cell's stress-free phases are searched twice, the second time harder. So a lower form may remain.", "Another quasi-random arrangement of the dopants changed 84 energies between phases by 24% on average, and 28 meV per formula unit at most."], "energy_over_the_polar_phase_meV_per_formula_unit": {"monoclinic (P2₁/c)": {"r²SCAN+rVV10": -54.2, "r²SCAN": -70.8, "PBEsol": -70.6, "LDA": -59.7, "HSE06": -74.7, "methods_agree_on_the_sign": "yes"}, "antipolar orthorhombic (Pbca)": {"r²SCAN+rVV10": -18.6, "r²SCAN": -9.0, "PBEsol": -15.7, "LDA": -21.5, "HSE06": -5.0, "methods_agree_on_the_sign": "yes"}, "best-oriented polar": {"r²SCAN+rVV10": -11.3, "r²SCAN": -11.4, "PBEsol": -10.5, "LDA": -10.1, "HSE06": -9.4, "methods_agree_on_the_sign": "yes"}}, "lowest_of_these": {"r²SCAN+rVV10": "monoclinic", "r²SCAN": "monoclinic", "PBEsol": "monoclinic", "LDA": "monoclinic", "HSE06": "monoclinic"}, "changes": {"from": "HfO2 with La on 6.25% of the cation sites and Nb on 6.25% of the cation sites, as a (001) film at 0% biaxial strain", "the monoclinic (P2₁/c) phase's energy over that of the polar phase in the film's named orientation, in meV per formula unit": {"r²SCAN+rVV10": -36.5, "r²SCAN": -39.3, "PBEsol": -36.9, "LDA": -37.1, "HSE06": -37.3, "methods_agree_on_the_sign": "yes"}, "the antipolar orthorhombic (Pbca) phase's energy over that of the polar phase in the film's named orientation, in meV per formula unit": {"r²SCAN+rVV10": -3.1, "r²SCAN": 1.3, "PBEsol": -3.3, "LDA": -6.2, "HSE06": 2.2, "methods_agree_on_the_sign": "no"}, "the best-oriented polar phase's energy over that of the polar phase in the film's named orientation, in meV per formula unit": {"r²SCAN+rVV10": -11.3, "r²SCAN": -11.4, "PBEsol": -10.5, "LDA": -10.1, "HSE06": -9.4, "methods_agree_on_the_sign": "yes"}, "the polar phase's gap, in eV": {"r²SCAN+rVV10": 0.05, "r²SCAN": 0.1, "PBEsol": 0.04, "LDA": 0.0, "HSE06": 0.05, "methods_agree_on_the_sign": "too close to tell"}, "the polar phase's last filled and first empty levels, in eV": {"HSE06": [-0.05, -0.01]}}, "phases": {"polar orthorhombic (Pca2₁)": {"search": "PET-MAD relaxed 17 starts, of which 17 kept this phase, and r²SCAN+rVV10 refined 1.", "r²SCAN+rVV10": {"a_b_c_A": [5.362, 5.16, 5.024], "angles_deg": [89.5, 89.8, 90.0], "volume_per_cation_site_A3": 34.75, "by_element": {"La": {"coordination": 6.8, "bond_A": 2.391, "bader_charge_e": 2.16}, "Hf": {"coordination": 6.5, "bond_A": 2.141, "bader_charge_e": 2.73}, "Nb": {"coordination": 5.9, "bond_A": 2.034, "bader_charge_e": 2.87}, "O": {"coordination": 3.2, "bond_A": 2.138, "bader_charge_e": -1.35}}, "mean_anion_shifts_from_fluorite_A": {"tetragonal_along_a": 0.378, "polar_along_c": 0.251, "antipolar_along_c": 0.258}, "mean_stress_in_the_plane_GPa": 7.7, "rms_shift_from_the_pure_phase_A": 0.13}, "r²SCAN": {"a_b_c_A": [5.382, 5.172, 5.047], "angles_deg": [89.4, 90.0, 90.0]}, "PBEsol": {"a_b_c_A": [5.357, 5.158, 5.02], "angles_deg": [89.5, 89.8, 90.0]}, "LDA": {"a_b_c_A": [5.307, 5.118, 4.968], "angles_deg": [89.5, 89.7, 90.0]}, "gap_eV": {"r²SCAN+rVV10": 3.53, "r²SCAN": 3.6, "PBEsol": 3.12, "LDA": 3.09, "HSE06": 4.64}}, "monoclinic (P2₁/c)": {"search": "PET-MAD relaxed 18 starts, of which 18 kept this phase, and r²SCAN+rVV10 refined 2.", "r²SCAN+rVV10": {"a_b_c_A": [5.362, 5.16, 5.146], "angles_deg": [90.6, 99.1, 90.0], "volume_per_cation_site_A3": 35.14, "by_element": {"La": {"coordination": 6.6, "bond_A": 2.349, "bader_charge_e": 2.14}, "Hf": {"coordination": 6.6, "bond_A": 2.125, "bader_charge_e": 2.72}, "Nb": {"coordination": 6.1, "bond_A": 2.031, "bader_charge_e": 2.88}, "O": {"coordination": 3.3, "bond_A": 2.127, "bader_charge_e": -1.35}}, "mean_stress_in_the_plane_GPa": 0.0}, "r²SCAN": {"a_b_c_A": [5.382, 5.172, 5.159], "angles_deg": [90.6, 99.1, 90.0]}, "PBEsol": {"a_b_c_A": [5.357, 5.158, 5.146], "angles_deg": [90.5, 99.5, 90.0]}, "LDA": {"a_b_c_A": [5.307, 5.118, 5.104], "angles_deg": [90.5, 99.6, 90.0]}, "gap_eV": {"r²SCAN+rVV10": 3.41, "r²SCAN": 3.44, "PBEsol": 3.0, "LDA": 2.99, "HSE06": 4.5}, "last_filled_and_first_empty_levels'_shifts_from_the_polar_phase_eV": {"HSE06": [0.07, -0.07]}}, "antipolar orthorhombic (Pbca)": {"search": "PET-MAD relaxed 18 starts, of which 18 kept this phase, and r²SCAN+rVV10 refined 1.", "r²SCAN+rVV10": {"a_b_c_A": [5.362, 5.16, 4.95], "angles_deg": [90.0, 89.8, 90.0], "volume_per_cation_site_A3": 34.23, "by_element": {"La": {"coordination": 6.8, "bond_A": 2.388, "bader_charge_e": 2.15}, "Hf": {"coordination": 6.7, "bond_A": 2.15, "bader_charge_e": 2.73}, "Nb": {"coordination": 6.6, "bond_A": 2.064, "bader_charge_e": 2.87}, "O": {"coordination": 3.3, "bond_A": 2.146, "bader_charge_e": -1.35}}, "mean_stress_in_the_plane_GPa": 7.8}, "r²SCAN": {"a_b_c_A": [5.382, 5.172, 4.964], "angles_deg": [90.0, 89.8, 90.0]}, "PBEsol": {"a_b_c_A": [5.357, 5.158, 4.947], "angles_deg": [90.0, 89.8, 90.0]}, "LDA": {"a_b_c_A": [5.307, 5.118, 4.905], "angles_deg": [90.0, 89.8, 90.0]}, "gap_eV": {"r²SCAN+rVV10": 3.3, "r²SCAN": 3.29, "PBEsol": 2.91, "LDA": 2.92, "HSE06": 4.4}, "last_filled_and_first_empty_levels'_shifts_from_the_polar_phase_eV": {"HSE06": [0.07, -0.17]}}, "tetragonal (P4₂/nmc)": {"search": "PET-MAD relaxed 17 starts, of which 14 kept this phase, and r²SCAN+rVV10 refined 1.", "not_found": "In r²SCAN+rVV10 it relaxed to a structure nearer to the polar phase. It ended 0.12 Å rms from the pure polar phase, with 0 atoms over 0.7 Å from its sites, and 11% of the way to the Pbcn phase. That end lies at -11.1 meV per formula unit from the polar phase."}, "non-polar orthorhombic (Pbcn)": {"search": "PET-MAD relaxed 2 starts, of which 0 kept this phase, and r²SCAN+rVV10 refined 1.", "not_found": "In r²SCAN+rVV10 it relaxed to a structure nearer to the polar phase. It ended 0.12 Å rms from the pure polar phase, with 0 atoms over 0.7 Å from its sites, and 11% of the way to the Pbcn phase. That end lies at -11.3 meV per formula unit from the polar phase."}, "best-oriented polar": {"search": "PET-MAD relaxed 18 starts, of which 18 kept this phase, and r²SCAN+rVV10 refined 2.", "r²SCAN+rVV10": {"a_b_c_A": [5.362, 5.16, 5.0], "angles_deg": [89.4, 90.0, 90.0], "volume_per_cation_site_A3": 34.58, "by_element": {"La": {"coordination": 6.8, "bond_A": 2.385, "bader_charge_e": 2.15}, "Hf": {"coordination": 6.5, "bond_A": 2.138, "bader_charge_e": 2.73}, "Nb": {"coordination": 5.9, "bond_A": 2.033, "bader_charge_e": 2.87}, "O": {"coordination": 3.2, "bond_A": 2.135, "bader_charge_e": -1.35}}, "mean_stress_in_the_plane_GPa": 5.9}, "r²SCAN": {"a_b_c_A": [5.382, 5.172, 5.019], "angles_deg": [89.3, 90.0, 90.0]}, "PBEsol": {"a_b_c_A": [5.357, 5.158, 4.996], "angles_deg": [89.4, 90.0, 90.0]}, "LDA": {"a_b_c_A": [5.307, 5.118, 4.949], "angles_deg": [89.4, 90.0, 90.0]}, "gap_eV": {"r²SCAN+rVV10": 3.52, "r²SCAN": 3.59, "PBEsol": 3.12, "LDA": 3.08, "HSE06": 4.63}, "last_filled_and_first_empty_levels'_shifts_from_the_polar_phase_eV": {"HSE06": [0.01, 0.0]}}}, "r²SCAN+rVV10_structure_of_the_polar_phase": {"cell_A": [[10.724, 0.0, 0.0], [0.0, 10.319, 0.0], [0.03, 0.085, 10.048]], "fractional_positions": {"La": "0.0062 0.0007 0.0016; 0.5065 0.4980 0.4988", "Hf": "0.0162 0.0080 0.5021; 0.9861 0.2465 0.2533; 0.9872 0.2452 0.7503; 0.0138 0.5081 0.0001; 0.0153 0.5083 0.4997; 0.9816 0.7430 0.2570; 0.9822 0.7392 0.7447; 0.2356 0.0069 0.2497; 0.2360 0.0086 0.7494; 0.2624 0.2408 0.9951; 0.2661 0.2358 0.4962; 0.2327 0.5082 0.7530; 0.2720 0.7416 0.0003; 0.2644 0.7492 0.5035; 0.5169 0.0078 0.9992; 0.5142 0.0075 0.4954; 0.4883 0.2381 0.2447; 0.4826 0.2399 0.7534; 0.5145 0.5063 0.0009; 0.4879 0.7462 0.2494; 0.7355 0.0119 0.2502; 0.7366 0.0093 0.7506; 0.7668 0.2500 0.0040; 0.7712 0.2415 0.5034; 0.7368 0.5111 0.2491; 0.7346 0.5055 0.7506; 0.7663 0.7407 0.9979; 0.7630 0.7437 0.4989", "Nb": "0.2333 0.5072 0.2483; 0.4872 0.7451 0.7493", "O": "0.1434 0.1516 0.1330; 0.1143 0.1419 0.3762; 0.1384 0.1387 0.6227; 0.1258 0.1554 0.8682; 0.0698 0.4150 0.1830; 0.1878 0.4105 0.4174; 0.0724 0.4071 0.6738; 0.1819 0.4100 0.9271; 0.1493 0.6338 0.1248; 0.1072 0.6395 0.3731; 0.1394 0.6399 0.6223; 0.1091 0.6388 0.8731; 0.0814 0.8966 0.1968; 0.1842 0.9107 0.4344; 0.0687 0.9057 0.6792; 0.1960 0.8992 0.9186; 0.3875 0.1160 0.1216; 0.3639 0.0920 0.3747; 0.3885 0.1113 0.6230; 0.3639 0.1047 0.8748; 0.3136 0.3610 0.1740; 0.4242 0.3160 0.4140; 0.3240 0.3527 0.6654; 0.4295 0.3410 0.9277; 0.3938 0.6109 0.1271; 0.3438 0.6177 0.3655; 0.3856 0.6289 0.6382; 0.3630 0.6071 0.8778; 0.3277 0.8499 0.1675; 0.4349 0.8380 0.4271; 0.3246 0.8495 0.6763; 0.4417 0.8371 0.9183; 0.6364 0.1417 0.1197; 0.6113 0.1380 0.3687; 0.6401 0.1333 0.6201; 0.6071 0.1380 0.8715; 0.5669 0.4067 0.1792; 0.6950 0.3974 0.4167; 0.5794 0.3960 0.6953; 0.6823 0.4123 0.9338; 0.6394 0.6383 0.1193; 0.6234 0.6546 0.3669; 0.6401 0.6497 0.6331; 0.6050 0.6440 0.8716; 0.5721 0.9085 0.1753; 0.6818 0.9107 0.4281; 0.5636 0.8984 0.6789; 0.6843 0.9094 0.9267; 0.8760 0.1245 0.1369; 0.8646 0.1080 0.3800; 0.8932 0.1092 0.6281; 0.8504 0.1237 0.8686; 0.8261 0.3556 0.1722; 0.9403 0.3403 0.4295; 0.8237 0.3455 0.6744; 0.9371 0.3421 0.9283; 0.8919 0.6161 0.1240; 0.8624 0.6073 0.3754; 0.8872 0.6080 0.6223; 0.8586 0.5967 0.8759; 0.8245 0.8525 0.1683; 0.9304 0.8424 0.4287; 0.8170 0.8465 0.6732; 0.9240 0.8210 0.9140"}}, "run_times": ["one phase's search with PET-MAD, and its r²SCAN+rVV10 relaxations in our DFT code, 10 runs (96 atoms): 157 to 1,379 s each on 8 vCPUs (AMD EPYC).", "tighter r²SCAN+rVV10 relaxations of the phases in our DFT code, 5 runs (96 atoms): 65 to 93 s each on 8 vCPUs (AMD EPYC, AMD EPYC 9755).", "one phase's r²SCAN+rVV10 relaxations in our DFT code as a clamped film, with starts and steps from PET-MAD, 6 runs (96 atoms): 162 to 397 s each on 8 vCPUs (AMD EPYC, AMD EPYC 9755).", "r²SCAN+rVV10 single points in our DFT code, with a search for lower electronic states and Bader charges (96 atoms): 2,470 s on 8 vCPUs (AMD EPYC 9755).", "the phases, bands and saddle relaxed again in r²SCAN, in our DFT code, with steps from PET-MAD (96 atoms): 4,395 s on 8 vCPUs (AMD EPYC 9755).", "tighter r²SCAN relaxations of the phases in our DFT code (96 atoms): 326 s on 8 vCPUs (AMD EPYC 9755).", "r²SCAN single points in our DFT code, with a search for lower electronic states (96 atoms): 942 s on 8 vCPUs (AMD EPYC 9755).", "the phases, bands and saddle relaxed again in PBEsol, in our DFT code, with steps from PET-MAD (96 atoms): 3,136 s on 8 vCPUs (AMD EPYC 9755).", "tighter PBEsol relaxations of the phases in our DFT code (96 atoms): 260 s on 8 vCPUs (AMD EPYC 9755).", "PBEsol single points in our DFT code, with a search for lower electronic states (96 atoms): 293 s on 8 vCPUs (AMD EPYC 9755).", "the phases, bands and saddle relaxed again in LDA, in our DFT code, with steps from PET-MAD (96 atoms): 3,610 s on 8 vCPUs (AMD EPYC 9755).", "tighter LDA relaxations of the phases in our DFT code (96 atoms): 191 s on 8 vCPUs (AMD EPYC 9755).", "LDA single points in our DFT code, with a search for lower electronic states (96 atoms): 262 s on 8 vCPUs (AMD EPYC 9755).", "HSE06 single points in our DFT code, with a search for lower electronic states, 2 runs (96 atoms): 77 to 120 s each on one H100."]}